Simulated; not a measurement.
{"formula": "Cs2RbCa2Cl7", "space_group": "I4/mmm", "property": "electric field gradients and quadrupole couplings", "method": {"name": "r²SCAN+rVV10", "program": "dft", "known_error": "In our tests on 74 crystals, 83 quadrupole couplings of various elements lay typically 10% from the measured ones, and within 25% four times in five, though small ones can be far off."}, "notes": ["The gradients are for atoms at rest. Vzz is the tensor's principal value of largest size. A coupling is the size of eQVzz/h, for the isotope's tabulated quadrupole moment Q (Stone, IAEA, INDC(NDS)-0833, 2021). A site's number counts its element's sites in the structure's order.", "The remaining notes are on the crystal's structure and ground state.", "The gap of a halide in r²SCAN+rVV10 is typically 25 to 35% too narrow, by our tests."], "values": {"sites": {"Cs": {"Vzz_1e21_V_per_m2": -2.88, "asymmetry": 0.0, "isotope": "133Cs", "quadrupole_coupling_size_MHz": 0.239, "highest_NQR_line_MHz": 0.051}, "Rb": {"Vzz_1e21_V_per_m2": 0.47, "asymmetry": 0.0, "isotope": "87Rb", "quadrupole_coupling_size_MHz": 1.52, "highest_NQR_line_MHz": 0.759}, "Ca": {"Vzz_1e21_V_per_m2": -0.36, "asymmetry": 0.0, "isotope": "43Ca", "quadrupole_coupling_size_MHz": 0.357, "highest_NQR_line_MHz": 0.076}, "Cl1": {"Vzz_1e21_V_per_m2": 2.94, "asymmetry": 0.0, "Vzz_axis": "along c (towards a neighbouring Ca)", "isotope": "35Cl", "quadrupole_coupling_size_MHz": 5.8, "highest_NQR_line_MHz": 2.9}, "Cl2": {"Vzz_1e21_V_per_m2": 1.07, "asymmetry": 0.0, "Vzz_axis": "along c (towards a neighbouring Ca)", "isotope": "35Cl", "quadrupole_coupling_size_MHz": 2.11, "highest_NQR_line_MHz": 1.06}, "Cl3": {"Vzz_1e21_V_per_m2": 2.63, "asymmetry": 0.26, "Vzz_axis": "at right angles to c (towards a neighbouring Ca)", "isotope": "35Cl", "quadrupole_coupling_size_MHz": 5.2, "highest_NQR_line_MHz": 2.63}}}, "structure": {"cell": {"a": 5.331, "c": 27.637}, "sites": [["Cs", "4e", 0, 0, 0.1821], ["Rb", "2a", 0, 0, 0], ["Ca", "4e", 0, 0, 0.4027], ["Cl", "2b", 0, 0, 0.5], ["Cl", "4e", 0, 0, 0.3054], ["Cl", "8g", 0, 0.5, 0.0928]], "relaxed_in": "r²SCAN+rVV10", "starting_structure": "a calculated one from the Alexandria database"}, "ground_state": {"method": "r²SCAN+rVV10", "program": "dft", "energy_above_hull_meV_per_atom": 19, "magnetic_order": "none"}, "notes_on_the_results": {"notes": ["By Löwdin's projections, Cl1's p orbital along the axis of Vzz holds 1.82 electrons, and the two across it 1.90 each on average; Cl2's p orbital along the axis of Vzz holds 1.82 electrons, and the two across it 1.86 each on average; Cl3's p orbital along the axis of Vzz holds 1.81 electrons, and the two across it 1.87 each on average. These counts move charge from anions to cations, so they compare only between sites with like neighbours, and to about 0.03 electron. In our tests an imbalance of under 0.2 electron followed the gradient poorly."]}, "run_times": {"this_property": ["r²SCAN+rVV10 single point with electric field gradients (12 atoms, 100 k-points): 31 s on 4 vCPUs (Intel Xeon).", "r²SCAN+rVV10 single point (12 atoms, 100 k-points): 32 s on 4 vCPUs (Intel Xeon).", "Together these used 4.2 vCPU-minutes."]}}